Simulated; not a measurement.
{"what": "The passage of one Ga atom through monolayer 1T-HfSe₂ with one Se vacancy in the upper face.", "series": ["Metals through monolayer 1T-HfSe₂ with one Se vacancy in the upper face (the metal changes)", "Ga through openings in monolayer 1T-HfSe₂ (the opening changes)", "Ga through sheets with one chalcogen vacancy in the upper face (the sheet changes)"], "method": "Plane-wave PAW DFT in our DFT code, with a smooth cutoff about 450 eV, Gaussian smearing of 0.01 eV, a dipole correction and a search for lower electronic states at each minimum and top. Structures, and every value that names no other method, are from r²SCAN+rVV10 on Γ alone, at its own lattice constant. The values of HSE06+rVV10, rev-vdW-DF2, RPBE are single points at those structures, and not their own minima or saddles. HSE06's rVV10 has our DFT code's own fitted damping. RPBE has no dispersion. Each value under energies includes the change that r²SCAN+rVV10 gave on a Γ-centred 3×3 k-mesh. The periodic cell is neutral, with one guest, and the sheet free-standing, with no substrate, metal film or field. Energies are static, with no zero-point or thermal terms, and with collinear spin and no spin–orbit coupling.", "search": "The learned potential PET-MAD-S 1.6 proposed the structures: it dropped the atom on up to ten spots of each face (or of one, where they're alike) and put it at 16 random places in the sheet, all within 2.8 Å of the defect's middle, and relaxed 4 ways through, of which 1 had its minima relaxed in DFT. The minima and tops given here were then relaxed in r²SCAN+rVV10, with every atom free and the cell fixed, the tops by a climbing elastic band. The atom was also dropped into the widest channel, and straight over the potential's best landing, in r²SCAN+rVV10 itself. The path is the lowest over all those hops, which may be joined through copies by symmetry. Hops that looked far lower than the highest weren't climbed. No path was tried on which the atom stays behind in place of one of the sheet's, so a lower route may exist. The landings and the path were chosen on the coarser k-mesh. In choosing the deepest minimum, one more within 0.15 eV of the lowest was also compared on the finer one.", "lab_check": "The barriers are unchecked, as we found no measured one for a metal's passage through a known opening. Against related measurements, mostly on supported sheets or bulk crystals, r²SCAN+rVV10 missed two of our marks. Taking a top under the free atom's energy plus 0.3 eV as passable, it gave 4 of 5 reported outcomes (3 of them inferred with DFT's help), but not the only one that was blocked, Au at bilayer silica. For K on graphene it gave a binding 46% (0.46 eV) stronger, and a height just over 7% lower, than those on graphite, against marks of 25% and 7%. It met our marks on 6 bond lengths in graphene's holes (1.2% off on average; 4 are EXAFS fits of N-doped carbon powders) and on adatoms' sites and magnetism (5 of 6 right, but not Co's site).", "known_errors": "The search can miss a lower path or minimum. A second one, with other random starts and twice the effort, moved 5 of 58 random cases' barriers by over 0.1 eV: one down by 0.4 eV (53%), and four up by 8 to 14%. Another learned potential led DFT to a barrier over 0.1 eV lower in 2 of 27 (by 4 to 5%), and to such a deeper minimum in 1 of 28 (by 7% of its binding). Cells about twice as large moved 10 barriers by 0.05 eV on average (1.5% of their mean, but 45% of the smallest), and their binding energies by up to 7%, though the cases that depend most on the k-mesh weren't among them. In 4 cases VASP, on the same structures, differed by up to 0.02 eV in the barrier (at most 8%) and up to 0.13 eV in the binding energy (29% of that one).", "definitions": "A minimum counts if the guest has pulled none of the sheet's atoms from its place and lies within 3.6 Å of the defect's axis, or else only where no other was found. A landing is the lowest such one that an atom dropped from that side relaxed into, which can lie within the sheet, or at which the proposed paths stopped at over 2.1 Å from the middle on that side, if the way from there has the same top. A barrier is the path's top over that landing, so it leaves out the energy to get away again afterwards. The binding energy is the free atom's and the empty sheet's, less that of the deepest minimum that counts, which needn't lie on the path. A height is over the sheet's middle plane, as that lies about the atom. The solid metal is α-Ga.", "empty_sheet": {"cell": "Hf16Se31", "unstrained_lattice_constant_A": 3.755, "faces_are_alike": false, "widest_straight_channel_radius_to_the_nuclei_A": 2.09, "cell_moment_muB": {"r²SCAN+rVV10": 0.0, "HSE06+rVV10": 0.0, "rev-vdW-DF2": 0.0, "RPBE": 0.0}, "highest_filled_and_lowest_empty_level_from_the_upper_vacuum_eV": {"r²SCAN+rVV10": [-4.99, -4.84], "HSE06+rVV10": [-5.04, -4.71]}, "about": "This is the lowest form that was found from starts near the plain cut. One whose atoms have hopped to other sites could be lower.", "largest_move_as_the_opening_relaxed_A": 0.43}, "free_atom_moment_muB": {"r²SCAN+rVV10": 1.0, "HSE06+rVV10": 1.0, "rev-vdW-DF2": 1.0, "RPBE": 1.0}, "outcome": "In r²SCAN+rVV10 the cell's moment is 3 μB at the upper landing and 1 at the top, so the barrier assumes that the spin changes freely on the way.", "energies": {"barrier_from_above_eV": {"r²SCAN+rVV10": 2.1, "HSE06+rVV10": 2.03, "rev-vdW-DF2": 2.14, "RPBE": 2.09}, "barrier_from_below_eV": {"r²SCAN+rVV10": 1.77, "HSE06+rVV10": 1.69, "rev-vdW-DF2": 2.04, "RPBE": 2.01}, "binding_energy_eV": {"r²SCAN+rVV10": 2.29, "HSE06+rVV10": 2.32, "rev-vdW-DF2": 2.14, "RPBE": 1.67}, "top_over_the_free_atom_eV": {"r²SCAN+rVV10": -0.18, "HSE06+rVV10": -0.28, "rev-vdW-DF2": 0.0, "RPBE": 0.43}, "deepest_minimum_over_the_solid_metal_eV": {"r²SCAN+rVV10": 0.75}, "top_over_the_solid_metal_eV": {"r²SCAN+rVV10": 2.85}, "deepest_minimum_over_an_adatom_on_the_perfect_sheet_eV": {"r²SCAN+rVV10": -0.12, "HSE06+rVV10": -0.12, "rev-vdW-DF2": 0.11, "RPBE": 0.12}, "top_over_an_adatom_on_the_perfect_sheet_eV": {"r²SCAN+rVV10": 1.98, "HSE06+rVV10": 1.91, "rev-vdW-DF2": 2.24, "RPBE": 2.21}}, "agreement": {"barrier_from_above": "The 4 functionals span 0.11 eV (5% of r²SCAN+rVV10's value), and agree on the sign.", "binding_energy": "The 4 functionals span 0.65 eV (28% of r²SCAN+rVV10's value), and agree on the sign.", "top_over_the_free_atom": "The 4 functionals span 0.71 eV (394% of r²SCAN+rVV10's value), and differ in sign."}, "rates": {"about": "log₁₀ of the passages a second of an atom at the upper landing, by Arrhenius's law with an assumed, and not calculated, attempt frequency of 10¹³ per second. It leaves out getting away on the far side, and the atom's leaving by easier ways.", "at_100_C": {"r²SCAN+rVV10": -15.4, "HSE06+rVV10": -14.4, "rev-vdW-DF2": -15.9, "RPBE": -15.2, "spread_in_decades": 1.5}, "at_400_C": {"r²SCAN+rVV10": -2.7, "HSE06+rVV10": -2.2, "rev-vdW-DF2": -3.0, "RPBE": -2.6, "spread_in_decades": 0.8}}, "landing_from_above": {"height_A": 2.23, "nearest_neighbours_A": {"Se": [2.8, 2.81], "Hf": [3.14, 3.14]}, "guest_hirshfeld_moment_muB": 0.47, "guest_bader_charge_e": 0.18, "largest_move_of_a_sheet_atom_A": 0.21, "cell_moment_muB": {"r²SCAN+rVV10": 3.0, "HSE06+rVV10": 3.0, "rev-vdW-DF2": 3.0, "RPBE": 3.0}, "about_the_moments": "On the finer k-mesh r²SCAN+rVV10 gives the cell 1.0 μB, so these moments, and the splitting of any levels, come partly from the coarser one.", "highest_filled_and_lowest_empty_level_from_the_upper_vacuum_eV": {"r²SCAN+rVV10": [-4.93, -4.81], "HSE06+rVV10": [-4.97, -4.69]}}, "landing_from_below": {"height_A": -3.29, "nearest_neighbours_A": {"Se": [2.78, 2.8, 2.81]}, "guest_hirshfeld_moment_muB": 0.0, "guest_bader_charge_e": 0.62, "largest_move_of_a_sheet_atom_A": 0.09, "cell_moment_muB": {"r²SCAN+rVV10": 1.0, "HSE06+rVV10": 1.0, "rev-vdW-DF2": 1.0, "RPBE": 1.0}, "highest_filled_and_lowest_empty_level_from_the_upper_vacuum_eV": {"r²SCAN+rVV10": [-4.95, -4.87], "HSE06+rVV10": [-4.99, -4.74]}}, "top_of_the_path": {"height_A": -1.87, "nearest_neighbours_A": {"Se": [2.44, 2.54, 2.54], "Hf": [2.66, 3.02, 3.02]}, "guest_hirshfeld_moment_muB": 0.14, "guest_bader_charge_e": 0.05, "largest_move_of_a_sheet_atom_A": 0.64, "cell_moment_muB": {"r²SCAN+rVV10": 1.0, "HSE06+rVV10": 1.0, "rev-vdW-DF2": 1.0, "RPBE": 1.0}, "about_the_moments": "On the finer k-mesh r²SCAN+rVV10 gives the cell 0.33 μB, so these moments, and the splitting of any levels, come partly from the coarser one.", "highest_filled_and_lowest_empty_level_from_the_upper_vacuum_eV": {"r²SCAN+rVV10": [-5.08, -4.93], "HSE06+rVV10": [-5.12, -4.81]}, "energy_of_bending_the_sheet_alone_eV": 1.8}, "path": {"about": "From above to below, in r²SCAN+rVV10, without the finer mesh. Energies count from the landing from above, and the images' include the smearing's entropy.", "steps": [{"minimum_eV": 0.0, "height_A": 2.23, "nearest_neighbours_A": {"Se": [2.8, 2.81], "Hf": [3.14, 3.14]}}, {"hop": "climbed", "top_eV": 2.05, "images_height_A": [2.23, 1.47, 1.03, 0.3, -0.48, -1.12, -1.87, -2.89, -3.29], "images_eV": [0.0, 0.25, 0.38, 0.95, 1.37, 1.63, 2.05, 0.84, 0.19], "images_cell_moment_muB": [3.0, 3.0, 1.0, 1.0, 1.0, 1.0, 1.0, 3.0, 1.0]}, {"minimum_eV": 0.19, "height_A": -3.29, "nearest_neighbours_A": {"Se": [2.78, 2.8, 2.81]}}], "crosses_this_far_from_the_axis_A": 0.1}, "structures": {"about": "Cartesian positions in Å, from r²SCAN+rVV10, of the guest and of 24 of the sheet's atoms about its way.", "cell": [[15.019, 0.0, 0.0], [-7.51, 13.007, 0.0], [0.0, 0.0, 17.0]], "empty": ["Hf -2.17 1.26 -0.26", "Se -1.81 -1.05 -1.49", "Se -1.87 3.17 1.50", "Se -3.93 2.27 -1.70", "Hf 1.92 -5.48 0.06", "Hf 0.00 -2.51 -0.26", "Se 1.81 -3.20 1.50", "Se 0.00 -4.53 -1.70", "Hf 2.18 1.26 -0.26", "Se 3.68 0.04 1.50", "Se 1.81 -1.05 -1.49", "Hf 0.00 4.35 0.00", "Se 1.87 3.17 1.50", "Se 0.00 2.10 -1.49", "Hf 3.77 -2.18 0.00", "Se 3.75 -4.35 -1.53", "Se 5.64 -1.08 -1.53", "Se 3.93 2.27 -1.70", "Se -3.68 0.04 1.50", "Se -5.64 -1.08 -1.53", "Hf -1.92 -5.48 0.06", "Hf -3.77 -2.18 0.00", "Se -1.81 -3.20 1.50", "Se -3.75 -4.35 -1.53"], "landing_from_above": ["Ga -0.92 -0.54 2.07", "Hf -2.04 1.17 -0.32", "Se -1.90 -1.10 -1.67", "Se -1.83 3.10 1.48", "Se -3.90 2.25 -1.65", "Hf 1.90 -5.45 0.08", "Hf -0.01 -2.35 -0.32", "Se 1.77 -3.14 1.48", "Se -0.01 -4.50 -1.65", "Hf 2.10 1.21 -0.22", "Se 3.65 0.02 1.53", "Se 1.86 -1.04 -1.60", "Hf 0.00 4.36 -0.02", "Se 1.84 3.15 1.53", "Se 0.03 2.13 -1.59", "Hf 3.77 -2.18 -0.02", "Se 3.74 -4.36 -1.53", "Se 5.65 -1.05 -1.52", "Se 3.90 2.25 -1.61", "Se -3.62 -0.01 1.52", "Se -5.67 -1.05 -1.56", "Hf -1.90 -5.46 0.05", "Hf -3.79 -2.19 -0.09", "Se -1.82 -3.13 1.52", "Se -3.75 -4.38 -1.56"], "landing_from_below": ["Ga -0.02 -0.02 -3.34", "Hf -2.19 1.28 -0.20", "Se -1.80 -1.04 -1.47", "Se -1.86 3.19 1.52", "Se -3.91 2.25 -1.69", "Hf 1.93 -5.50 0.05", "Hf 0.01 -2.54 -0.19", "Se 1.84 -3.20 1.52", "Se 0.00 -4.52 -1.69", "Hf 2.19 1.27 -0.21", "Se 3.69 0.02 1.50", "Se 1.80 -1.04 -1.48", "Hf 0.00 4.42 0.02", "Se 1.86 3.19 1.51", "Se 0.00 2.08 -1.48", "Hf 3.83 -2.22 0.02", "Se 3.75 -4.34 -1.55", "Se 5.63 -1.08 -1.56", "Se 3.91 2.26 -1.69", "Se -3.69 0.02 1.50", "Se -5.63 -1.07 -1.55", "Hf -1.92 -5.50 0.06", "Hf -3.84 -2.22 0.03", "Se -1.83 -3.20 1.51", "Se -3.75 -4.34 -1.54"], "top_of_the_path": ["Ga 0.00 -0.20 -2.07", "Hf -2.00 1.09 -0.21", "Se -2.37 -1.09 -1.82", "Se -1.82 3.11 1.46", "Se -3.86 2.21 -1.59", "Hf 1.88 -5.42 0.00", "Hf 0.00 -2.21 -0.34", "Se 1.73 -3.14 1.44", "Se 0.00 -4.39 -1.71", "Hf 2.00 1.09 -0.21", "Se 3.62 0.02 1.56", "Se 2.37 -1.09 -1.82", "Hf 0.00 4.41 0.01", "Se 1.82 3.11 1.46", "Se 0.00 2.23 -1.85", "Hf 3.77 -2.19 0.06", "Se 3.78 -4.36 -1.53", "Se 5.73 -1.07 -1.45", "Se 3.86 2.21 -1.59", "Se -3.62 0.02 1.56", "Se -5.73 -1.07 -1.45", "Hf -1.88 -5.42 0.00", "Hf -3.77 -2.19 0.06", "Se -1.73 -3.14 1.44", "Se -3.78 -4.36 -1.53"]}, "run_times": ["relaxation with r²SCAN+rVV10 in our DFT code (3 atoms): 8 s on 8 vCPUs (AMD EPYC).", "starting structures, relaxed by the learned potential PET-MAD-S 1.6 (47 atoms): 27 s on 4 vCPUs (AMD EPYC).", "r²SCAN+rVV10 relaxations in our DFT code, with searches for lower electronic states, 26 runs (47 to 48 atoms): 92 to 672 s each on 16 vCPUs (AMD EPYC, Intel Xeon).", "a search for resting places and paths, by the learned potential PET-MAD-S 1.6 (48 atoms): 260 s on 8 vCPUs (AMD EPYC).", "r²SCAN+rVV10 climbing elastic band in our DFT code, with a search for lower electronic states at its top (48 atoms): 2,542 s on 16 vCPUs (AMD EPYC 9755).", "single points in our DFT code, with searches for lower electronic states, by r²SCAN+rVV10, rev-vdW-DF2, RPBE, 6 runs (1 to 48 atoms): 396 to 2,059 s each on 16 vCPUs (AMD EPYC, AMD EPYC 9755, Intel Xeon).", "HSE06+rVV10 single point in our DFT code, started from r²SCAN+rVV10's, with searches for lower electronic states, 3 runs (48 atoms): 34 to 65 s each on one H100.", "single points in our DFT code, with searches for lower electronic states, by r²SCAN+rVV10 (47 atoms): 819 s on 16 vCPUs (AMD EPYC 9755).", "HSE06+rVV10 single point in our DFT code, started from r²SCAN+rVV10's, with searches for lower electronic states, 2 runs (1 to 47 atoms): 32 to 49 s each on one H200.", "r²SCAN+rVV10 relaxation of the solid metal in our DFT code (4 atoms): 25 s on 8 vCPUs (AMD EPYC)."]}